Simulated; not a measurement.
{"formula": "CuPdCl4", "space_group": "P-1", "property": "effective masses", "method": {"name": "r²SCAN+rVV10 without spin–orbit coupling or phonons, as the bare bands' conductivity masses, averaged over each edge's carriers at 300 K", "program": "The DFT code and BoltzTraP2 26.3.1"}, "notes": ["A carrier's mass is the harmonic mean over directions.", "The distance to the next band is the least at one k-point, among the states within 0.1 eV of the edge.", "The moments are held in their order, which a real crystal may have lost at 300 K. Another order, even of nearly the same energy, can halve or double a heavy mass.", "Values are capped at 50 mₑ. A heavier mass is only rough, and the interpolation's noise can make it far too light.", "The remaining notes are on the crystal's structure and ground state.", "r²SCAN binds monovalent Cu in halides too weakly against divalent Cu and the metal, by 0.3 to 0.5 eV for each Cu atom in our tests against measurement. So it makes the real CuCl, CuBr and CuI unstable, and halides with less Cu too stable.", "Without a U, the gap in r²SCAN+rVV10 of a compound with moments on an open d shell can be several times too narrow.", "r²SCAN+rVV10 can choose the wrong magnetic order, or give one to a crystal that really has none."], "caution": "Some of these results are doubtful; see the notes after them.", "structure": {"cell": {"a": 3.732, "b": 5.77, "c": 6.525, "alpha": 98.75, "beta": 105.71, "gamma": 95.38}, "sites": [["Cu", "1a", 0, 0, 0], ["Pd", "1b", 0, 0, 0.5], ["Cl", "2i", 0.1606, 0.2767, 0.3083], ["Cl", "2i", 0.3336, 0.2243, 0.8333]], "relaxed_in": "r²SCAN+rVV10", "starting_structure": "a calculated one from the Alexandria database"}, "values": {"electron_mass_mₑ": 12, "electron_masses_by_direction_mₑ": {"at 3° from c": 7.7, "at 15° from [110]": 10, "at 25° from [1−10]": "over 50"}, "electron_density_of_states_mass_mₑ": 13, "effective_density_of_conduction_states_at_300_K_per_cm3": 1.2e+21, "distance_to_the_next_conduction_band_of_its_spin_eV": 0.57, "hole_mass_mₑ": 2.8, "hole_masses_by_direction_mₑ": {"at 15° from the normal to the bc plane": 1.4, "at 14° from c": 4.6, "at 13° from the normal to the ac plane": 6.9}, "hole_density_of_states_mass_mₑ": 3.0, "effective_density_of_valence_states_at_300_K_per_cm3": 1.3e+20, "distance_to_the_next_valence_band_of_its_spin_eV": 0.0}, "ground_state": {"method": "r²SCAN+rVV10", "program": "dft", "energy_above_hull_meV_per_atom": 15, "magnetic_order": "antiferromagnetic"}, "notes_on_the_results": {"notes": ["Electrons: 7.65 mₑ at 3° from c, 10.2 at 15° from [110] and 84 at 25° from [1−10], with a harmonic mean of 12.4. Their density-of-states mass, with all bands and valleys, is 13.1 mₑ. At the edge's own wavevector, the next band of its spin lies 0.98 eV higher. Among the states within 0.1 eV of the edge, that vertical distance falls to about 0.57 eV.", "The gap of these bands, 0.75 eV, is well under HSE06's, 2.49, but HSE06 can overstate the gaps of such compounds, so either may be the nearer.", "The magnetic cell is twice as large as the crystal's primitive cell. That folds the bands, so the next band can be the same one, brought from another wavevector.", "The remaining notes are on the crystal's structure and ground state.", "The crystal's relaxation began in space group C2/m with 6 atoms in the primitive cell, and didn't keep that symmetry."], "on_the_method": {"known_error": "We have no test on magnets or on bands as narrow as its electrons', whose masses depend strongly on the functional, and whose real carriers often hop as small polarons."}}, "run_times": {"this_property": ["r²SCAN+rVV10 single point with band energies (12 atoms, 176 k-points, bands at 116 k-points, spin-polarised): 1.8 min on 4 vCPUs (Intel Xeon).", "r²SCAN+rVV10 single point with band energies, 4 runs (12 atoms, 176 k-points, spin-polarised): from 33 s (bands at 221 k-points) to 5.2 min (bands at 287 k-points) on 16 vCPUs (Intel Xeon), summing to 7.0 min.", "BoltzTraP2, band interpolation and Boltzmann transport (12 atoms, 12 bands, 588 irreducible k-points): 23 s on 4 vCPUs (AMD EPYC).", "Together these used 2.0 vCPU-hours."]}}